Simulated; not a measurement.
{"formula": "As3Se4", "space_group": "C2/m", "property": "relaxed structure and formation energy", "method": {"name": "r²SCAN+rVV10", "program": "dft", "known_error": "On layered crystals in our tests, it missed measured formation enthalpies by 0.08 eV per atom and volumes by 1.9% on average. Its competing phases and elements may have used any of our builds. Put on one zero, their energies agreed within 0.13 meV per atom in nine of ten, but about one magnetic run in fifty ended in another state."}, "notes": ["The hull is built from a list of measured and predicted phases of these elements, in the same method. Most of those were relaxed by a learned potential and then loosely by DFT, which in a few left the potential's cell as it was.", "The states at the Fermi level are averaged over about 0.1 eV.", "A label such as As1 counts that element's sites, in the structure's order.", "The formation energy is relative to grey As and trigonal Se."], "caution": "Some of these results are doubtful; see the notes after them.", "values": {"formation_energy_eV_per_atom": -0.007, "energy_above_hull_meV_per_atom": 123, "cohesive_energy_eV_per_atom": 2.86, "band_gap_eV": 0.0, "states_at_fermi_level_per_eV_per_atom": 0.23, "unenhanced_sommerfeld_coefficient_mJ_per_K2_per_mol_of_atoms": 0.54, "density_g_per_cm3": 5.54, "volume_Å3_per_atom": 23.14, "magnetic_order": "none", "dimensions_of_bonding": 2, "is_polar": false, "nearest_neighbours_Å": {"As–Se": 2.39}, "neighbours": {"As1": "6 Se (2 at 2.69 and 4 at 2.75 Å) [AsSe₆ octahedron]", "As2": "6 Se (1 at 2.39 and 5 at 2.75 to 3.04 Å) [AsSe₆ octahedron, uneven bonds, angles 83 to 99°]", "Se1": "3 As (1 at 2.39 and 2 at 2.75 Å)", "Se2": "6 As at 2.69 to 3.04 Å"}, "lowest_mixture_of_other_formulas": [{"formula": "As2Se3", "space_group": "P2_1/c", "share_of_atoms": 0.952, "formation_energy_eV_per_atom": -0.137, "structure_is_from": "the Materials Project"}, {"formula": "As", "share_of_atoms": 0.048}], "energy_above_that_mixture_meV_per_atom": 123}, "structure": {"cell": {"a": 6.785, "b": 3.861, "c": 12.479, "beta": 97.83}, "sites": [["As", "2a", 0, 0, 0], ["As", "4i", 0.3841, 0, 0.2725], ["Se", "4i", 0.1199, 0, 0.3816], ["Se", "4i", 0.2927, 0, 0.8741]], "relaxed_in": "r²SCAN+rVV10", "before_relaxation": {"source": "a calculated one from the Alexandria database", "space_group": "C2/m", "cell": {"a": 6.833, "b": 3.929, "c": 13.137, "beta": 98.49}, "sites": [["As", "2a", 0, 0, 0], ["As", "4i", 0.391, 0, 0.262], ["Se", "4i", 0.1181, 0, 0.3648], ["Se", "4i", 0.2924, 0, 0.88]]}}, "notes_on_the_results": {"notes": ["DFT reaches this structure both by itself and after a learned potential has taken the relaxation's first steps. No distortion of lower symmetry was looked for, except any that an order of spins or orbitals brings, so the crystal may be unstable against one.", "In a separate calculation of its elastic constants at 0 K, a strain lowered the structure's energy, so it came out mechanically unstable. These values are for it undistorted.", "Through its 6 Se, As1 shares edges with 12 As, and corners with 6 As (As–Se–As 173 to 179°). Through its 6 Se, As2 shares edges with 9 As, and corners with 3 As (As–Se–As 173 to 179°).", "The strongest bonds, judged by their lengths, form layers, and the shortest contact between those is Se–Se at 3.56 Å.", "Another structure of this formula, one built by analogy with a form of Bi₃Se₄, in space group R-3m, lies 10 meV per atom above the crystal.", "No lower state came from starting with parallel or opposed spins."]}, "run_times": {"relaxation_and_ground_state": ["The learned potential PET-MAD, first guess at the structure, which DFT may not use (7 atoms): 17 s on 4 vCPUs (AMD EPYC).", "r²SCAN+rVV10 single point, 9 runs: from 9 s (7 atoms, 64 k-points, spin-polarised) to 25 s (14 atoms, 96 k-points, spin-polarised, light settings) on 4 vCPUs (Intel Xeon), summing to 2.5 min.", "r²SCAN+rVV10 relaxation, 3 runs (7 atoms): from 16 s (80 k-points, 9 steps) to 29 s (588 k-points, 6 steps) on 16 vCPUs, summing to 67 s.", "r²SCAN+rVV10 single point with band energies (7 atoms, 300 k-points, bands at 421 k-points): 11 s on 16 vCPUs (AMD EPYC).", "Together these used 32 vCPU-minutes."]}}